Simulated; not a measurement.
{"formula": "LiZnPO4", "space_group": "Pna2_1", "property": "surface energy and band edges", "of": {"face": "(2 0 1)", "terminations": ["O, with Zn at 0.20 Å, O at 0.40 Å and Zn at 0.68 Å beneath it as cut", "O, with Li at 0.22 Å, O at 0.41 Å and Li at 0.69 Å beneath it as cut"]}, "method": {"name": "r²SCAN on a slab", "program": "dft"}, "notes": ["The cut breaks 4.8 Li–O (1.97 to 1.98 Å) and 4.8 Zn–O (1.95 to 1.97 Å) bonds per nm², for the two new faces together.", "The slab's two sides differ, so its energy and stress are their means, and any pair of numbers is in the order of the terminations.", "The slab is bare and stoichiometric. A learned potential (PET-OMat) chose its cut.", "The remaining notes are on the crystal's structure and ground state.", "The gap in r²SCAN is typically 20 to 30% too narrow, by our tests."], "caution": "Some of these results are doubtful; see the notes after them.", "structure": {"cell": {"a": 10.007, "b": 4.96, "c": 6.652}, "sites": [["Li", "4a", 0.1546, 0.1848, 0], ["Zn", "4a", 0.1551, 0.1851, 0.5004], ["P", "4a", 0.0935, 0.6833, 0.7502], ["O", "4a", 0.0559, 0.2433, 0.2519], ["O", "4a", 0.1143, 0.3749, 0.7492], ["O", "4a", 0.1594, 0.7988, 0.5588], ["O", "4a", 0.1603, 0.8003, 0.94]], "relaxed_in": "r²SCAN", "starting_structure": "a calculated one from the Materials Project", "slab": {"atoms": 140, "thickness_A": 20.0, "surface_cell": {"a": 4.96, "b": 16.65, "gamma": 90.0}}}, "values": {"mean_surface_energy_J_per_m2": null, "ionisation_energy_eV": null, "electron_affinity_eV": null}, "ground_state": {"method": "r²SCAN", "program": "dft", "energy_above_hull_meV_per_atom": 0, "magnetic_order": "none"}, "notes_on_the_results": {"notes": ["As cut, the slab has an electric field inside, from a polar cut or from charge that passes between its sides, and it wasn't relaxed. Another termination of this face needn't have one. Such a field tilts a slab's levels, and makes its energy depend on its thickness. So its figures are unreliable, and none is given as a value."], "on_the_method": {"known_error": "None applies, since it gives no value."}}, "run_times": {"this_property": ["The learned potential PET-OMat, first guess at the structure, which DFT may not use (28 atoms): 11 s on 4 vCPUs (AMD EPYC).", "The learned potential PET-OMat, screening and relaxations of candidate slabs, 5 runs: from 2.0 min (at most 128 atoms, 1 face) to 14 min (at most 128 atoms, 12 faces) on 16 vCPUs, summing to 26 min.", "r²SCAN relaxation in a fixed cell, 4 runs (cell with vacuum): from 28 s (56 atoms, 12 k-points, 7 steps) to 74 s (140 atoms, 6 k-points, 7 steps) on 16 vCPUs (AMD EPYC), summing to 3.5 min.", "r²SCAN single point, 11 runs: from 15 s (84 atoms, 4 k-points, cell with vacuum) to 5.8 min (140 atoms, 44 k-points, cell with vacuum) on 16 vCPUs (AMD EPYC), summing to 19 min.", "r²SCAN single point, 5 runs: from 18 s (28 atoms, 40 k-points) to 29 s (28 atoms, 42 k-points) on 4 vCPUs (AMD EPYC), summing to 2.1 min.", "r²SCAN single point with band energies, 2 runs (cell with vacuum): 79 s (84 atoms, 20 k-points, bands at 29 k-points) and 2.2 min (140 atoms, 8 k-points, bands at 14 k-points) on 16 vCPUs (AMD EPYC).", "r²SCAN single point with band energies, 2 runs (28 atoms, bands at 1 k-point): 14 s (16 k-points) and 17 s (30 k-points) on 4 vCPUs (AMD EPYC).", "HSE06 single point with band energies (28 atoms, 16 k-points, bands at 1 k-point): 21 s on 16 vCPUs (AMD EPYC).", "HSE06 single point, 2 runs (cell with vacuum): 50 s (56 atoms, 6 k-points) and 78 s (84 atoms, 4 k-points) on 16 vCPUs (AMD EPYC).", "Together these used 15 vCPU-hours.", "These runs were for 4 cuts of its faces together."]}}